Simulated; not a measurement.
{"formula": "BeAl2SiN4", "space_group": "I-42m", "property": "point defect", "of": {"defect": "Al on Be's site"}, "method": {"name": "DD-RSH-CAM supercell at one k-point, with the atoms held where r²SCAN left them after a search in PBEsol, and corrected for its size", "program": "VASP 6.6.1, with our DFT code for the band gap and the permittivities, and pydefect 0.10.1 for the correction", "known_error": "This sort of defect wasn't checked systematically, but donors' levels deeper than 0.1 eV were 0.4 eV from measured ones on average, and anion vacancies' 0.2 eV."}, "notes": ["Charges from +1 to −1 were calculated, in a supercell of 96 atoms whose images lie 9.9 Å apart. There, at one mean-value k-point, away from Γ, VASP relaxed ten defect structures with PBEsol, and then, with r²SCAN, the best at each charge that the defect held. A relaxation stops, often at its first step in the second functional, once it is predicted to gain under 4 meV more in the first or 8 meV in the second, and that gain is counted. One that runs out of steps may have up to 50 meV left. The size correction (after Kumagai and Oba) uses a static permittivity of 8.1 to 8.8 by axis.", "Only the nearest neighbours are listed, so longer bonds may be left out.", "A shallow level's depth isn't the hybrid's own, since the model takes its mass and permittivity from the study in r²SCAN.", "The remaining notes are on the crystal's structure and ground state.", "The gap in r²SCAN is typically 20 to 30% too narrow, by our tests."], "structure": {"cell": {"a": 4.22, "c": 8.446}, "sites": [["Be", "2a", 0, 0, 0], ["Al", "4d", 0, 0.5, 0.25], ["Si", "2b", 0, 0, 0.5], ["N", "8i", 0.2435, 0.2435, 0.3831]], "relaxed_in": "r²SCAN", "starting_structure": "a calculated one from the Alexandria database"}, "values": {"host_band_gap_eV": 5.66, "stable_charges": [1, 0], "transition_levels": [{"charges": "+1/0", "above_valence_band_eV": 5.59, "below_conduction_band_eV": 0.07, "kind": "shallow donor"}]}, "ground_state": {"method": "r²SCAN", "program": "our DFT code", "energy_above_hull_meV_per_atom": 50, "magnetic_order": "none"}, "notes_on_the_results": {"notes": ["VASP then ran DD-RSH-CAM on three of the defect's structures and on the perfect cell, with the atoms held. Those are the states that were stable in r²SCAN or might become so, and the hybrid hasn't tested any other charge. The valence-band top is the perfect cell's highest level, moved by r²SCAN's step from its k-point to the true top, and the gap of 5.7 eV is DD-RSH-CAM's by our DFT code. DD-RSH-CAM's share of exact exchange falls from 100% at short range to 23% at long range, which is the inverse of the crystal's electronic permittivity, and is half way between at 0.3 Å.", "As the Fermi level rises through the gap, the defect's charge goes from +1 to 0. (+1/0) is shallow: no deeper state of its electron was found, and a hydrogen-like model with a calculated band mass of 0.38 free-electron masses binds it by roughly 0.07 eV. No negative state was found to be stable in the gap (though the crossing (+1/−1) lies only 0.15 eV inside the conduction band).", "Counting from the valence-band top, the study from r²SCAN's energies, in HSE06's gap of 4.7 eV, has (+1/0) shallow, about 0.07 eV from the conduction-band bottom by a hydrogen-like model.", "At a charge of +1, it has 4 N at 1.88 Å, where Be had 4 N at 1.82 Å.", "In DD-RSH-CAM some of the charge is in a band at a charge of 0, so that state is left out.", "At a charge of −1 the extra electrons spread widely from each of the search's usual starting structures that settled in PBEsol, whose conduction band lies too low. So three distorted starting structures were relaxed again at a k-point where that band lies 0.47 eV higher. The lowest structure that kept those electrons localised was relaxed in r²SCAN at the usual k-point, and kept them there too.", "These further numbers aren't settled. A state at a charge of 0 isn't counted, since some of the charge is in a band. If it is counted, then by DD-RSH-CAM's own states, at +1, 0 and −1, (+1/0) lies 0.07 eV inside the conduction band. The energy of so spread an electron depends on the cell. At its one k-point, the perfect crystal's lowest empty level lies 0.87 eV above the conduction-band bottom, and the electron gains up to 0.43 eV by exchange with itself."]}, "run_times": {"this_property": ["Our DFT code, r²SCAN DFPT permittivity and Born charges with their ground state (8 atoms, 128 k-points, further k-points of its own for the field's response): 7 s on 4 vCPUs (AMD EPYC 9R45).", "Our DFT code, RPA@r²SCAN dielectric matrix at one q-point with its ground state (8 atoms, 9 k-points, 675 empty bands, 150 eV screening cutoff): 12 s on 4 vCPUs (Intel Xeon).", "Our DFT code, DD-RSH-CAM single point (8 atoms, 75 k-points): 4 s on 16 vCPUs (Intel Xeon 6975P-C).", "Our DFT code, DD-RSH-CAM's screened stand-in single point with band energies (8 atoms, 75 k-points, bands at 1 k-point): 5 s on 16 vCPUs (AMD EPYC).", "Our DFT code, r²SCAN single point (8 atoms, 128 k-points): 5 s on 4 vCPUs (Intel Xeon 6975P-C).", "Our DFT code, HSE06 single point with band energies (8 atoms, 75 k-points, bands at 1 k-point): 6 s on 16 vCPUs (Intel Xeon Platinum 8488C).", "Our DFT code, r²SCAN single point with band energies (8 atoms, 245 k-points, bands at 4 k-points): 7 s on 4 vCPUs (Intel Xeon Platinum 8259CL).", "Our DFT code, r²SCAN DFPT Γ-point phonons, permittivity and Born charges with their ground state (8 atoms, 128 k-points, further k-points of its own for the field's response): 20 s on 4 vCPUs (Intel Xeon Platinum 8124M).", "pydefect, finite-size charge corrections, 15 runs: 2 to 4 s each on 4 vCPUs, summing to 37 s.", "Its runs, timed or not, include those on the perfect crystal, and the semilocal search for the defect's structures."]}}